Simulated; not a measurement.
{"formula": "Fe3CrV2(PO4)6", "space_group": "P1", "property": "band gap and magnetic moments under pressure", "method": {"name": "r²SCAN+U (U = 2.5 eV on Fe, 1 eV on Cr and 1 eV on V), from cells of slightly less and more volume with the shape and atoms relaxed, at 0 K", "program": "dft", "known_error": "In our tests of r²SCAN on nine mostly stiff crystals without moments, the gap's dE/d ln V was on average 1.0 eV from the measured one and its dE/dP 7 meV per GPa, though a soft crystal's error per GPa can be many times that, and those tests say nothing of a magnet's slopes."}, "notes": ["The remaining notes are on the crystal's structure and ground state.", "In our tests on oxides, the gap in r²SCAN with a U missed measured ones by 0.5 eV on average, and was about as often too wide as too narrow.", "r²SCAN+U can choose the wrong magnetic order, or give one to a crystal that really has none.", "With a U, an order of the d orbitals can distort a crystal far more than it really does."], "caution": "Some of these results are doubtful; see the notes after them.", "structure": {"cell": {"a": 8.299, "b": 8.301, "c": 8.377, "alpha": 61.71, "beta": 61.73, "gamma": 62.06}, "sites": [["Fe", "1a", 0, 0, 0], ["Fe", "1a", 0.2102, 0.2098, 0.2035], ["Fe", "1a", 0.5009, 0.5003, 0.5001], ["Cr", "1a", 0.714, 0.7139, 0.7094], ["V", "1a", 0.3549, 0.354, 0.352], ["V", "1a", 0.8572, 0.8558, 0.852], ["P", "1a", 0.1051, 0.8047, 0.3988], ["P", "1a", 0.309, 0.6043, 0.8978], ["P", "1a", 0.4044, 0.1043, 0.8037], ["P", "1a", 0.6056, 0.9025, 0.3084], ["P", "1a", 0.8066, 0.4024, 0.1011], ["P", "1a", 0.9011, 0.3105, 0.6017], ["O", "1a", 0.0316, 0.8473, 0.2448], ["O", "1a", 0.1037, 0.7599, 0.9115], ["O", "1a", 0.1064, 0.2944, 0.4481], ["O", "1a", 0.1775, 0.9617, 0.3569], ["O", "1a", 0.249, 0.0286, 0.8486], ["O", "1a", 0.2598, 0.6012, 0.4132], ["O", "1a", 0.2912, 0.4508, 0.1009], ["O", "1a", 0.3479, 0.5302, 0.7453], ["O", "1a", 0.3653, 0.1737, 0.9596], ["O", "1a", 0.4186, 0.2589, 0.6026], ["O", "1a", 0.4514, 0.1081, 0.2906], ["O", "1a", 0.4652, 0.6778, 0.8539], ["O", "1a", 0.5285, 0.749, 0.3499], ["O", "1a", 0.6036, 0.4153, 0.2559], ["O", "1a", 0.6099, 0.9493, 0.7874], ["O", "1a", 0.6756, 0.8608, 0.4644], ["O", "1a", 0.7496, 0.3498, 0.5251], ["O", "1a", 0.7604, 0.9163, 0.1058], ["O", "1a", 0.7921, 0.6075, 0.9456], ["O", "1a", 0.8505, 0.2488, 0.0257], ["O", "1a", 0.8569, 0.4662, 0.674], ["O", "1a", 0.9134, 0.1059, 0.7575], ["O", "1a", 0.9507, 0.7888, 0.602], ["O", "1a", 0.9623, 0.362, 0.1725]], "relaxed_in": "r²SCAN+U (U = 2.5 eV on Fe, 1 eV on Cr and 1 eV on V)", "starting_structure": "a calculated one from the Materials Project"}, "values": {"gap_slope_with_pressure_meV_per_GPa": null, "gap_slope_with_log_volume_eV": null, "least_direct_gap_slope_with_log_volume_eV": null, "log_moment_slope_with_log_volume": null, "hydrostatic_bulk_modulus_GPa": null}, "ground_state": {"method": "r²SCAN+U", "program": "dft", "energy_above_hull_meV_per_atom": 39, "band_gap_eV": 1.49, "magnetic_order": "ferrimagnetic"}, "notes_on_the_results": {"notes": ["Under pressure the cell has a strain that costs next to nothing, so no slope is given.", "Its elastic constants didn't settle whether the structure is mechanically stable, and these results are for it with its symmetry kept.", "The remaining notes are on the crystal's structure and ground state.", "The crystal's structure is within 0.1 Å of space group R3.", "The crystal's relaxation began in space group R3 with 36 atoms in the primitive cell, and didn't keep that symmetry."]}, "run_times": {"this_property": ["r²SCAN+U relaxation in a fixed cell, 7 runs (36 atoms, 5×5×5 k-mesh, spin-polarised): from 4.6 min (1 step) to 50 min (16 steps) on 16 vCPUs (Intel Xeon), summing to 2.5 h."]}}